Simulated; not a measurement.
{"formula": "Sc2SeO6", "space_group": "P321", "property": "electric field gradients and quadrupole couplings", "method": {"name": "r²SCAN", "program": "dft", "known_error": "In our tests on 74 crystals, 83 quadrupole couplings of various elements lay typically 10% from the measured ones, and within 25% four times in five, though small ones can be far off."}, "notes": ["The gradients are for atoms at rest. Vzz is the tensor's principal value of largest size. A coupling is the size of eQVzz/h, for the isotope's tabulated quadrupole moment Q (Stone, IAEA, INDC(NDS)-0833, 2021). A site's number counts its element's sites in the structure's order.", "The remaining notes are on the crystal's structure and ground state.", "The gap in r²SCAN is typically 20 to 30% too narrow, by our tests."], "caution": "Some of these results are doubtful; see the notes after them.", "values": {"sites": {"Sc1": {"Vzz_1e21_V_per_m2": -2.47, "asymmetry": 0.03, "Vzz_axis": "at 39° to its shortest bond (to O)", "isotope": "45Sc", "quadrupole_coupling_size_MHz": 13.2, "highest_NQR_line_MHz": 2.82}, "Sc2": {"Vzz_1e21_V_per_m2": -0.97, "asymmetry": 0.84, "Vzz_axis": "at 42° to its shortest bond (to O)", "isotope": "45Sc", "quadrupole_coupling_size_MHz": 5.17, "highest_NQR_line_MHz": 1.02}, "Se1": {"Vzz_1e21_V_per_m2": 0.145, "asymmetry": 0.0}, "Se2": {"Vzz_1e21_V_per_m2": -0.198, "asymmetry": 0.0}, "O1": {"Vzz_1e21_V_per_m2": 13.8, "asymmetry": 0.16, "isotope": "17O", "quadrupole_coupling_size_MHz": 8.57, "highest_NQR_line_MHz": 2.56}, "O2": {"Vzz_1e21_V_per_m2": 14.4, "asymmetry": 0.32, "isotope": "17O", "quadrupole_coupling_size_MHz": 8.9, "highest_NQR_line_MHz": 2.62}, "O3": {"Vzz_1e21_V_per_m2": 14.2, "asymmetry": 0.26, "isotope": "17O", "quadrupole_coupling_size_MHz": 8.79, "highest_NQR_line_MHz": 2.6}}}, "structure": {"cell": {"a": 8.476, "c": 4.795}, "sites": [["Sc", "3e", 0.3742, 0, 0], ["Sc", "3f", 0.7096, 0, 0.5], ["Se", "1a", 0, 0, 0], ["Se", "2d", "1/3", "2/3", 0.4982], ["O", "6g", 0.0861, 0.201, 0.2087], ["O", "6g", 0.1336, 0.5844, 0.2846], ["O", "6g", 0.2268, 0.4654, 0.7129]], "relaxed_in": "r²SCAN", "starting_structure": "a guess, made by putting other elements into another crystal's structure, and relaxing or resizing it with learned potentials"}, "ground_state": {"method": "r²SCAN", "program": "dft", "energy_above_hull_meV_per_atom": 31, "magnetic_order": "none"}, "notes_on_the_results": {"notes": ["Where the asymmetry is near 1, Vzz's sign and axis say little."]}, "run_times": {"this_property": ["r²SCAN single point with electric field gradients (27 atoms, 180 k-points): 11 s on 16 vCPUs (AMD EPYC)."]}}